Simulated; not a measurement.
{"formula": "CuSe", "space_group": "Cmcm", "property": "electron–phonon coupling and superconductivity", "method": {"name": "An attempt at harmonic phonons and their coupling to the electrons by linear response in r²SCAN, without spin–orbit coupling", "program": "dft", "known_error": "In our tests, several metals that have been made had an imaginary phonon in PBEsol, and of the 48 that didn't, three had one in r²SCAN."}, "notes": ["The remaining notes are on the crystal's structure and ground state.", "A real form can lie above another if it is made at high pressure or temperature. DFT can also misrank two forms, as r²SCAN puts rutile above anatase, and hcp Co above bcc."], "structure": {"cell": {"a": 3.933, "b": 6.993, "c": 17.148}, "sites": [["Cu", "4c", 0, 0.081, 0.25], ["Cu", "8f", 0, 0.1522, 0.6112], ["Se", "4c", 0, 0.7538, 0.25], ["Se", "8f", 0, 0.4857, 0.5699]], "relaxed_in": "r²SCAN", "starting_structure": "a calculated one from the Materials Project"}, "values": {"electron_phonon_coupling_lambda": null, "superconducting_temperature_K": null}, "ground_state": {"method": "r²SCAN", "program": "dft", "energy_above_hull_meV_per_atom": 19, "magnetic_order": "none"}, "notes_on_the_results": {"notes": ["No value is given. In r²SCAN it has an imaginary harmonic phonon, of 3.7i meV at Γ. The crystal may distort, or be held by its atoms' own motion, or the functional may be wrong. A mode this small can also come from too few k-points. In that phonon, Cu has 88% of the atoms' mean square displacement and Se 12%. That displacement is 89% along c and 11% along b. Of the mean square motion between Cu and its nearest neighbours (Se), nearly all is across the bonds.", "The remaining notes are on the crystal's structure and ground state.", "The crystal lies 19 meV per atom above another structure of this formula, one from our own calculations in space group P-3m1."]}, "run_times": {"this_property": ["r²SCAN single point (12 atoms, 40 k-points): 11 s on 4 vCPUs (AMD EPYC).", "r²SCAN single point (12 atoms, 441 k-points): 16 s on 16 vCPUs (AMD EPYC).", "r²SCAN relaxation (12 atoms, 192 k-points, 2 steps): 11 s on 16 vCPUs (AMD EPYC).", "r²SCAN DFPT electron–phonon coupling with its ground state, Boltzmann resistivity and Eliashberg equations, stopped early after an imaginary phonon (12 atoms, 243 k-points, 9-point q-mesh): 4.9 min on 60 vCPUs (Intel Xeon).", "Together these used 5.1 vCPU-hours."]}}